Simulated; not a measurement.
{"formula": "Sr3MgGeN4", "space_group": "Pnna", "property": "pair of antisites", "of": {"defect": "Ge and Mg on each other's sites", "charge": 0}, "method": {"name": "r²SCAN supercell, relaxed in a fixed cell", "program": "dft", "known_error": "It wasn't checked against measurement; in our tests larger cells changed it by up to 0.52 eV, and may change it by more where the two atoms aren't neighbours or leave their sites."}, "notes": ["Two nearby atoms of unlike elements, from among Ge, Mg and Sr, were exchanged in a supercell of 72 atoms that repeats every 11.3 Å, and all atoms were relaxed in the fixed cell.", "Only the neutral defect was calculated, though in a crystal with a gap a charged one may cost less.", "An element's sites are numbered in the order in which the structure lists them.", "The remaining notes are on the crystal's structure and ground state.", "The gap in r²SCAN is typically 20 to 30% too narrow, by our tests."], "structure": {"cell": {"a": 5.94, "b": 10.328, "c": 9.613}, "sites": [["Sr", "4c", 0.25, 0, 0.0925], ["Sr", "8e", 0.1127, 0.1532, 0.4094], ["Mg", "4d", 0.6576, 0.25, 0.25], ["Ge", "4c", 0.25, 0, 0.7681], ["N", "8e", 0.0152, 0.0839, 0.6641], ["N", "8e", 0.1175, 0.6364, 0.6284]], "relaxed_in": "r²SCAN", "starting_structure": "a measured one from the Crystallography Open Database"}, "values": {"energy_to_exchange_two_nearby_atoms_eV": 1.04}, "ground_state": {"method": "r²SCAN", "program": "dft", "energy_above_hull_meV_per_atom": 0, "magnetic_order": "none"}, "notes_on_the_results": {"notes": ["The cheapest pair is Ge–Mg (2.65 Å), whose exchange takes 1.04 eV.", "The mean distance to the atoms that were nearest to each site goes from 1.91 to 2.09 Å with Mg on Ge's site (4 N) and from 2.11 to 1.91 Å with Ge on Mg's site (4 N). The distances that shorten by 0.4 Å or more, to under 3.6 Å, are 1 N–N from 3.64 to 3.23 Å and 1 N–N from 3.81 to 3.28 Å.", "The crystal's gap in r²SCAN is 1.98 eV, and the swap leaves no level deep in it, and no free electrons or holes.", "A learned potential (PET-OMat) gave DFT its first guess, and found no other low minimum by pushing the atoms around this pair, leaving aside any in which it goes back. Further pairs were relaxed only with that potential, which puts Mg–Sr2 (3.43 Å), Mg–Sr1 (3.85 Å), Mg–Sr1 (4.22 Å) and 5 more higher, though it can misrank them."]}, "run_times": {"this_property": ["The learned potential PET-OMat, relaxations of a supercell with an antisite pair (72 atoms, 9 defect positions): 40 s on 16 vCPUs (AMD EPYC).", "r²SCAN relaxation in a fixed cell, 2 runs (72 atoms, 4 k-points): 11 s (6 steps) and 29 s (5 steps) on 16 vCPUs.", "r²SCAN single point, 3 runs (72 atoms): from 36 s (4 k-points, spin-polarised) to 51 s (16 k-points) on 16 vCPUs (Intel Xeon), summing to 2.2 min.", "r²SCAN single point, 2 runs (36 atoms): 21 s (8 k-points) and 38 s (32 k-points) on 4 vCPUs (Intel Xeon).", "Together these used 61 vCPU-minutes.", "Its runs, timed or not, include those on the perfect crystal."]}}